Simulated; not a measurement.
{"formula": "Ag3CrF6", "space_group": "R-3c", "property": "dielectric response", "method": {"name": "r²SCAN+U (U = 1 eV on Cr) finite displacements for the vibrations and the Born charges, by forces and Berry phases, and HSE06 perturbation theory for the electronic permittivity, at 0 K, in its magnetic order", "program": "dft", "known_error": "In our tests of this method on magnetic insulators in which HSE06 gave a value, most of them with a U, the electronic permittivity was typically 5% from the measured one (12 crystals, whose mean errors reached 10%), and the static one typically 7% (15, many measured at room temperature, whose mean errors reached 21%)."}, "notes": ["Perturbation theory here doesn't take r²SCAN with spin, so the electronic permittivity is HSE06's, on the same structure.", "The indices and the reflectance, at normal incidence, hold well below the gap and above the vibrations, and the polarisability is by Clausius and Mossotti's relation. A single permittivity is a mean over directions, and the single index and the reflectance follow from the mean electronic permittivity. The principal indices are listed lowest first, and the birefringence is their spread.", "Tensors have x along a and y in the plane of a and b, and a Born tensor is that of the atom at its site's listed position, with a row for each direction of the field.", "The listed frequencies are harmonic, at Γ and transverse, with each degenerate set given once. Stability away from Γ wasn't calculated.", "The remaining notes are on the crystal's structure and ground state.", "In our tests on five chlorides and bromides, the gap in r²SCAN with a U was up to 1.5 eV too narrow. We have tested no fluoride, whose gap may be several eV too narrow.", "r²SCAN+U can choose the wrong magnetic order, or give one to a crystal that really has none."], "caution": "The crystal's structure or ground state is in some doubt; see the notes after the results.", "values": {"static_permittivity": 7.06, "electronic_permittivity": 2.68, "ionic_permittivity": 4.38, "refractive_index": 1.64, "principal_refractive_indices": [1.602, 1.653, 1.653], "birefringence": 0.051, "reflectance_below_the_gap": 0.058, "electronic_polarisability_Å3_per_formula_unit": 12.4, "static_permittivity_tensor": [[7.6, 0, 0], [0, 7.6, 0], [0, 0, 5.99]], "electronic_permittivity_tensor": [[2.73, 0, 0], [0, 2.73, 0], [0, 0, 2.57]], "born_charges_e": [{"site": "Ag", "mean": 1.38, "tensor": [[1.29, 0, 0], [0, 1.52, 0.19], [0, 0.21, 1.35]]}, {"site": "Cr", "mean": 3.21, "tensor": [[3.53, 0.08, 0], [-0.08, 3.53, 0], [0, 0, 2.57]]}, {"site": "F", "mean": -1.23, "tensor": [[-1.12, 0.21, -0.18], [0.14, -1.46, 0.45], [-0.18, 0.44, -1.1]]}], "infrared_active_frequencies_cm-1": [60, 67, 70, 134, 137, 155, 175, 202, 209, 251, 277, 311, 485, 498, 512], "permittivity_that_each_adds": [0.07, 0.54, 0.21, 0.58, 0.66, 1.23, 0.07, 0.01, 0.0, 0.03, 0.12, 0.09, 0.24, 0.32, 0.21], "other_optical_frequencies_cm-1": [32, 57, 59, 63, 71, 71, 90, 93, 97, 121, 121, 134, 209, 240, 243, 244, 266, 285, 431, 449, 502, 512, 517], "highest_polar_longitudinal_frequency_cm-1": 582}, "structure": {"cell": {"a": 9.554, "c": 11.011}, "sites": [["Ag", "18e", 0.3476, 0, 0.25], ["Cr", "6b", 0, 0, 0], ["F", "36f", 0.0312, 0.1807, 0.4038]], "relaxed_in": "r²SCAN+U (U = 1 eV on Cr)", "starting_structure": "a calculated one from the Alexandria database"}, "ground_state": {"method": "r²SCAN+U", "program": "dft", "energy_above_hull_meV_per_atom": 26, "magnetic_order": "ferromagnetic", "kind_of_order_is_decided_in_this_method": false}, "notes_on_the_results": {"notes": ["Of the 4.38 that the ions add to the mean permittivity, 1.23 comes from the vibration at 155 cm⁻¹ (kinetic energy 59% F, 31% Ag and 11% Cr), 0.66 from that at 137 cm⁻¹ (44% Ag, 35% F and 22% Cr) and 0.58 from that at 134 cm⁻¹ (64% F and 27% Cr). The lowest vibration that adds 0.1 or more is at 67 cm⁻¹ (78% Ag and 14% F), and adds 0.54. The polar vibrations' mean frequency, weighted by what each adds and taken over inverse squares, is 122 cm⁻¹. That leaves out those under 67 cm⁻¹, which together add only 0.07.", "The lowest optical vibration's kinetic energy is 70% Ag, 17% F and 13% Cr, and the highest one's 100% F.", "The structure's symmetry forbids piezoelectricity.", "For comparison, the crystal was relaxed again and calculated wholly in PBEsol, with a U of 2.8 eV on Cr. Its volume there is 3.4% smaller. Its gap on the k-mesh is then 1.34 eV. That gives a mean electronic permittivity of 3.64 and a static one of 12.0, with the lowest vibration at 28 cm⁻¹. That relaxation, and any run in PBEsol with phonons or Berry phases, count in this record's times, but not in its values.", "The remaining notes are on the crystal's structure and ground state.", "The magnetic order is undecided, since the lowest states are too close to rank with confidence.", "The gap depends on the order: in r²SCAN+U and on the same k-points, another state, with opposed spins and no net moment, has a gap that is 0.06 eV wider."]}, "run_times": {"this_property": ["r²SCAN+U finite-difference Γ-point phonons with their ground state (20 atoms, 54 k-points, spin-polarised): 2.7 min on 16 vCPUs (AMD EPYC).", "r²SCAN+U single point with Berry-phase polarisation, 12 runs (20 atoms, 5×5×5 k-mesh, spin-polarised): 11 to 53 s each on 16 vCPUs (AMD EPYC), summing to 7.0 min.", "HSE06 single point (20 atoms, 3×3×3 k-mesh, spin-polarised): 39 s on 16 vCPUs (AMD EPYC).", "HSE06 DFPT permittivity and Born charges with their ground state (20 atoms, 3×3×3 k-mesh, further k-points of its own for the field's response, spin-polarised): 4.7 min on 32 vCPUs (AMD EPYC).", "PBEsol+U single point, 2 runs (20 atoms, spin-polarised): 13 s (32 k-points) and 24 s (175 k-points) on 4 vCPUs (AMD EPYC).", "PBEsol+U relaxation (20 atoms, 32 k-points, spin-polarised, 14 steps): 49 s on 4 vCPUs (AMD EPYC).", "PBEsol+U relaxation (20 atoms, 54 k-points, spin-polarised, 2 steps): 10 s on 16 vCPUs (AMD EPYC).", "PBEsol+U single point with band energies, 3 runs (20 atoms, 175 k-points, spin-polarised): from 11 s (bands at 10 k-points) to 19 s (bands at 41 k-points) on 16 vCPUs (AMD EPYC), summing to 42 s.", "PBEsol+U DFPT Γ-point phonons, permittivity and Born charges with their ground state (20 atoms, 100 k-points, further k-points of its own for the field's response, spin-polarised): 2.9 min on 16 vCPUs (AMD EPYC).", "Together these used 6.3 vCPU-hours."]}}